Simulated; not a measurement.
{"formula": "Fe2OF3", "space_group": "Cmcm", "property": "Bader charges", "method": {"name": "r²SCAN+U (U = 2.5 eV on Fe), with Bader's analysis of the density", "program": "our DFT code", "known_error": "In our tests on over 100 crystals, our DFT code's and VASP's mean charges of an element differed by 0.01 e in the median, and by about 0.3 e at most, in perchlorates, where our DFT code's match a calculation with all the electrons."}, "notes": ["Sites are numbered by element in the order of the structure's list, and are given only where an element's atoms differ by 0.05 e or more.", "A Bader charge is not an oxidation state: in a salt it's usually smaller, and in an alloy it also counts how the atoms share the space.", "Our own script averages the atoms' charges, and gives any maximum of the density on a bond between two like atoms of a non-metal or metalloid to those atoms.", "The remaining notes are on the crystal's structure and ground state.", "In our tests on five chlorides and bromides, the gap in r²SCAN with a U was up to 1.5 eV too narrow. We have tested no fluoride, whose gap may be several eV too narrow.", "r²SCAN+U can choose the wrong magnetic order, or give one to a crystal that really has none."], "caution": "The crystal's structure or ground state is in some doubt; see the notes after the results.", "structure": {"cell": {"a": 6.867, "b": 6.581, "c": 6.146}, "sites": [["Fe", "4a", 0, 0, 0], ["Fe", "4c", 0, 0.4639, 0.25], ["O", "4c", 0, 0.174, 0.25], ["F", "4c", 0, 0.7845, 0.25], ["F", "8e", 0.2913, 0, 0]], "relaxed_in": "r²SCAN+U (U = 2.5 eV on Fe)", "starting_structure": "a calculated one from the Materials Project"}, "values": {"mean_charges_e": {"Fe": 1.8, "O": -1.24, "F": -0.79}, "charges_of_unlike_sites_e": {"Fe1": 2.03, "Fe2": 1.58}, "mean_basin_volumes_Å3": {"Fe": 8.6, "O": 13.9, "F": 12.8}}, "ground_state": {"method": "r²SCAN+U", "program": "our DFT code", "energy_above_hull_meV_per_atom": 46, "magnetic_order": "ferrimagnetic"}, "notes_on_the_results": {"notes": ["The remaining notes are on the crystal's structure and ground state.", "Another structure of this formula, one from the Materials Project in space group Amm2, lies 17 meV per atom below the crystal."]}, "run_times": {"this_property": ["Our DFT code, r²SCAN+U single point with Bader charges (12 atoms, 256 k-points, spin-polarised): 1.7 min on 4 vCPUs (Intel Xeon)."]}}